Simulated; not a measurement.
{"what": "the Si 2p and O 1s XPS lines at a defect", "defect": "a vacancy of O", "place": "2.0 Å into the amorphous SiO₂ from interface 1, 4H-SiC(11-20) under SiO₂", "stack": "SiO₂ on 4H-SiC(11-20)", "series": ["XPS lines: the O vacancy in a stack of SiO₂ on 4H-SiC(11-20), by its depth at interface 1, 4H-SiC(11-20) under SiO₂"], "model": "The clean cell has 247 atoms and is 10.7 × 10.1 Å in the plane. It repeats 15 Å of 4H-SiC and 11 Å of amorphous SiO₂, with no vacuum. In the plane the 4H-SiC has r²SCAN's lattice constant (a = 3.078 Å). The film is one small, fully bonded network of about 2.2 g/cm³, which stands in for the glass. Interface 1 has seven Si–O, four C–Si and three C–O bonds to the film. Interface 2 has seven Si–O, five C–Si and two C–O bonds to the film. The cell is one of 48 networks that were annealed by switching bonds under a model of springs, with four H atoms on chosen sorts of site. The learned potential PET-MAD relaxed the lowest, and r²SCAN chose among eight for a low energy, a clean gap, a small field in the channel and a usual density. The cell was aged until 47 anneals and pushes with PET-MAD proposed nothing that r²SCAN put 0.01 eV lower. r²SCAN then relaxed its atoms and its period. A real interface has many local structures, and this is only one.", "method": "XPS binding energies by ΔSCF in VASP 6.6.1, with plane waves to 420 eV and PAW potentials, in the screened hybrid HSE06, the meta-GGA r²SCAN and the GGA PBEsol, each self-consistent. A binding energy is the total energy with one core electron taken from one atom, less the ground state's, with the atoms held. The valence electrons relax about the hole. The hole is spherical and has no spin, and the other core electrons are frozen, so there are no multiplets, spin–orbit splittings, satellites or widths. The structures were relaxed beforehand in our DFT code's HSE06. The runs have the one k-point (¼, ¼, ¼). The electron leaves the cell, and the hole's periodic images are removed by this study's own solution of Komsa and Pasquarello's model, with the layers' calculated optical permittivities. That leaves a lone hole at its nearest interface, with the thick layer on each side going on for ever, and with any layer of under 8.5 Å between them as it is. No layer has free carriers. The defect has the lowest form that a search found near its site, from starts that were built by rule or proposed by learned potentials. It's named as it was built, and its bonds show what it became. Only a few of the added and near atoms have a hole. Most near ones were picked for a bond to an added atom or for the largest change of their potential in our DFT code, so they aren't typical. Each charge has the spin that a search for lower electronic states found in our DFT code, and keeps it with the hole. Of the charges that stayed at the defect, those given are up to three that HSE06 has lowest as the Fermi level crosses the gap of 4H-SiC, with the one at its top, and the neutral one of a bare O vacancy. None under −4 was tried, and those over +4 only for some impurities and added protons. The defect's own images are removed by that model too, with static permittivities, and its cell is lined up with the clean stack at the far atoms. The PAW files are C, H, O and Si_GW. VASP's warning from BRMIX comes once, as a charged cell's run starts from neutral atoms' densities, and is harmless there. Where mixing didn't settle, a run went on by direct minimisation, and any error from FEXCP is that first try's.", "known_errors": "Against measurements, this study's HSE06 values (r²SCAN's at metals) were off on average by 0.32 eV (28.4%) in 55 shifts of atoms at interfaces or defects (with the right sign in 50 of the 51 of 0.3 eV or more), 0.33 eV (12.1%) in 16 shifts between layers (with the right sign in 16 of the 16 of 0.3 eV or more) and 0.42 eV (42% of a typical shift of 1 eV) in 38 lines counted from another element's or from a metal's Fermi level. Our marks are 25% with nine right signs in ten for each of the first two groups, and 0.5 eV for the third. By those, the first misses. Without GeO₂'s values, whose miss led us to change Ge's PAW file, the first group was 0.29 eV (26.6%) off, and the first misses. 49 more measured values have no calculated one. A measured peak's assignment to a bonding is itself often inferred, and some were measured on another shell, as Ga's and Ge's 3d. Of the shifts in the first two groups, Si's 36 were 0.20 eV (10.8%) off; O's 12 were 0.50 eV (32.1%) off. As a test of the frozen core, HSE06's shifts between gas molecules were set against all-electron ΔSCF in PySCF: Si 2p was, on average over 5 shifts, 0.26 eV (12%) too large; O 1s was, on average over 15 shifts, 0.02 eV (1%) off. In r²SCAN, a cell of twice the area moved six shifts in three clean stacks by up to 0.04 eV (4% of a shift of 1 eV), and a 4 × 4 mesh of k-points by up to 0.01. A shift between two layers includes this model's interface dipole. Its error can only be judged from the band offsets, which have the functional's own error too. Over this study's defects the size checks average 0.02, 0.03 and 0.07 eV at charges 0, ±1 and ±2 (about 9, 3 and 6% of the initial-state changes), though far-reaching forms have none. At ±3 and ±4, where few have one, the correction for the defect's images averages 0.4 eV (25%). No higher charge has one, so those are the least sure. ", "notes": ["With the defect in charge +2, O220 lies 1.8 Å from its own site in the clean stack.", "With the defect in charge −2, the defect has rebonded, and left the site at which it was built; some of its carriers may lie in one of the stack's own traps, and not on the defect.", "No value is given where the hole pulls an empty level under the filled ones, and draws electrons into it, which sudden photoemission need not do. That is so in r²SCAN and PBEsol for Si189 in charge +2 and Si185 in charge +2.", "No value is given where a run didn't converge or gave no result. That is so in HSE06 for Si185 in charge +2.", "A hole and its periodic images can pull an empty level under the filled ones, and the lowest state then has electrons in that level, which sudden photoemission need not put there. Where that happened or was likely, or the run didn't settle, the value is instead that of the state which direct minimisation reaches from the ground state's orbitals, with no empty bands, of which VASP warns. That is so in PBEsol for O220 in charge +2."], "conventions": "A shift is positive where the binding energy is higher, and counts from a layer's mean line in the clean stack: Si 2p from that of the 4H-SiC and O 1s from that of the amorphous SiO₂. A mean line is that of the layer's regular inner atoms, with their mean initial state and the mean screening of up to three of them. A shift's initial-state part is that of the core's Kohn–Sham level in the ground state, and its final-state part is the rest, which comes from how the hole is screened. Each binding energy is calculated as a difference from the same line in a gas, and put on an absolute scale by the measured Si 2p at 107.3 eV in SiH₄ (as given in Ozaki, arXiv:1607.05544, 2016) and O 1s at 539.9 eV in H₂O (as given in Huang, J. Chem. Theory Comput., 20, 7990, 2024). A shift uses no measured value. The valence edge of 4H-SiC is its bulk's, at the layer's middle in the clean stack, in each functional's own bands, and a crystal's includes spin–orbit coupling. Its distance from this cell's last filled level is our DFT code's, with r²SCAN's for PBEsol. A measurement from the Fermi level is higher by that level's height over the edge. An IAO charge is an atom's charge in our DFT code's intrinsic atomic orbitals, in HSE06, without the hole. Atoms keep their numbers in the clean stack. A depth counts from the plane that divides two layers, which an interface's own atoms can lie on either side of. Both interfaces are 4H-SiC(11-20) under SiO₂. Added atoms follow the last. A change is an atom's binding energy with the defect, less its own in the clean stack. Places in Å count from the defect's centre, with z across the layers. In the model of the images the defect is three Gaussian charges of either sign, at that centre and 4 Å above and below it, which add up to its own and are fitted to the far atoms' levels. A size check is what a cell of twice the area, relaxed again, would add to a line's initial-state part, going by the potential at that atom in our DFT code's HSE06. The values don't include it.", "mean_lines_of_the_clean_stack": [{"line": "Si 2p", "layer": "4H-SiC", "inner_atoms": 48, "of_which_a_hole_counts_in_the_mean": 1, "shift_eV": "the zero", "Si 2p binding energy from the valence edge of 4H-SiC, eV": {"HSE06": 99.23, "r²SCAN": 99.61, "PBEsol": 99.81}, "standard_deviation_of_their_initial_state_shifts_in_PBEsol_eV": 0.04, "slope_of_the_layer's_initial_state_shifts_along_z_in_PBEsol_eV_per_nm": -0.04, "part of the line that is screening by the other layers, in the continuum model, eV": 0.04}, {"line": "Si 2p", "layer": "amorphous SiO₂", "inner_atoms": 14, "of_which_a_hole_counts_in_the_mean": 3, "shift_eV": {"HSE06": 2.46, "r²SCAN": 2.53, "PBEsol": 2.36}, "Si 2p binding energy from the valence edge of 4H-SiC, eV": {"HSE06": 101.69, "r²SCAN": 102.14, "PBEsol": 102.17}, "standard_deviation_of_their_initial_state_shifts_in_PBEsol_eV": 0.17, "slope_of_the_layer's_initial_state_shifts_along_z_in_PBEsol_eV_per_nm": -0.17, "part of the line that is screening by the other layers, in the continuum model, eV": -0.17}, {"line": "O 1s", "layer": "amorphous SiO₂", "inner_atoms": 26, "of_which_a_hole_counts_in_the_mean": 3, "shift_eV": "the zero", "O 1s binding energy from the valence edge of 4H-SiC, eV": {"HSE06": 530.8, "r²SCAN": 531.32, "PBEsol": 531.57}, "standard_deviation_of_their_initial_state_shifts_in_PBEsol_eV": 0.13, "slope_of_the_layer's_initial_state_shifts_along_z_in_PBEsol_eV_per_nm": -0.17, "part of the line that is screening by the other layers, in the continuum model, eV": -0.19}], "the_same_atoms_in_the_clean_stack": [{"atom": "Si189", "place": "1.7 Å into the amorphous SiO₂ from interface 1", "bonds_angstrom": {"O210": 1.582, "O197": 1.639, "O216": 1.642, "O205": 1.664}, "iao_charge": 1.8, "Si 2p shift, eV": {"HSE06": 2.01, "r²SCAN": 2.08, "PBEsol": 1.9}, "parts_of_PBEsol's_shift_eV": {"initial_state": 0.75, "final_state": 1.15}}, {"atom": "Si185", "place": "0.7 Å into the amorphous SiO₂ from interface 1", "bonds_angstrom": {"O242": 1.628, "O216": 1.629, "O230": 1.639, "C158": 1.874}, "iao_charge": 1.66, "Si 2p shift, eV": {"HSE06": 1.6, "r²SCAN": 1.65, "PBEsol": 1.5}, "parts_of_PBEsol's_shift_eV": {"initial_state": 0.63, "final_state": 0.87}}, {"atom": "O220", "place": "5.2 Å into the amorphous SiO₂ from interface 1", "bonds_angstrom": {"Si184": 1.595, "Si172": 1.603}, "bond_angles_degrees": [143], "iao_charge": -0.93, "O 1s shift, eV": {"HSE06": -0.06, "r²SCAN": -0.06, "PBEsol": -0.04}, "parts_of_PBEsol's_shift_eV": {"initial_state": -0.1, "final_state": 0.06}}], "with_the_defect": [{"charge": "+2", "net_spin_moment_mu_B": 0, "place": "2.0 Å into the amorphous SiO₂ from interface 1", "new_bonds_angstrom": {"Si189–O220": 1.86}, "atoms_with_a_hole": [{"atom": "Si189", "which": "2.3 Å from the defect's centre", "place": "1.9 Å into the amorphous SiO₂ from interface 1", "bonds_angstrom": {"O197": 1.617, "O205": 1.626, "O210": 1.635, "O220": 1.86}, "iao_charge": 1.79, "Si 2p shift, eV": {"HSE06": 4.36}, "change_eV": {"HSE06": 2.35}}, {"atom": "Si185", "which": "1.8 Å from the defect's centre", "place": "0.5 Å into the amorphous SiO₂ from interface 1", "bonds_angstrom": {"O242": 1.585, "O230": 1.586, "C158": 1.788}, "bond_angles_degrees": [113, 119, 121], "iao_charge": 1.62}, {"atom": "O220", "which": "3.6 Å from the defect's centre", "place": "3.5 Å into the amorphous SiO₂ from interface 1", "bonds_angstrom": {"Si184": 1.763, "Si172": 1.818, "Si189": 1.86}, "bond_angles_degrees": [88, 127, 145], "iao_charge": -0.82, "O 1s shift, eV": {"HSE06": 2.98, "r²SCAN": 2.89, "PBEsol": 2.75}, "parts_of_PBEsol's_shift_eV": {"initial_state": 3.6, "final_state": -0.85}, "change_eV": {"HSE06": 3.05, "r²SCAN": 2.96, "PBEsol": 2.8}, "parts_of_PBEsol's_change_eV": {"initial_state": 3.7, "final_state": -0.9}}], "near_atoms_angstrom": {"O210": [0.14, -0.99, 0.91], "Si185": [0.47, 0.92, -1.5], "Si189": [0.23, -2.31, -0.05], "O242": [1.98, 0.46, -1.28], "C158": [-0.62, 0.02, -2.58], "O230": [0.1, 2.46, -1.35], "O197": [-1.04, -2.4, -1.04], "Si184": [-0.28, -1.7, 2.34], "O205": [1.5, -2.32, -1.07], "Si157": [-0.61, -1.88, -2.6], "O215": [-3.19, 0.52, -1.29], "O220": [0.14, -3.23, 1.56], "O203": [-1.82, -1.66, 2.69], "Si151": [-2.37, 0.79, -2.67], "C148": [1.15, -2.55, -2.52], "O212": [0.56, -1.36, 3.62], "O236": [-2.69, 3.04, 0.18]}, "PBEsol's initial-state changes of the near atoms' lines, with no hole, eV": {"O210 1s": 2.03, "Si185 2p": 2.11, "Si189 2p": 2.5, "O242 1s": 2.09, "C158 1s": 2.0, "O230 1s": 1.72, "O197 1s": 1.76, "Si184 2p": 2.19, "O205 1s": 1.82, "Si157 2p": 1.5, "O215 1s": 0.84, "O220 1s": 3.7, "O203 1s": 1.55, "Si151 2p": 0.95, "C148 1s": 1.18, "O212 1s": 1.72, "O236 1s": 0.71}}, {"charge": "0", "net_spin_moment_mu_B": 0, "place": "2.0 Å into the amorphous SiO₂ from interface 1", "new_bonds_angstrom": {"Si185–Si189": 2.33}, "atoms_with_a_hole": [{"atom": "Si189", "which": "1.4 Å from the defect's centre", "place": "1.6 Å into the amorphous SiO₂ from interface 1", "bonds_angstrom": {"O210": 1.581, "O197": 1.655, "O205": 1.683, "Si185": 2.333}, "iao_charge": 1.42, "Si 2p shift, eV": {"HSE06": 1.18, "r²SCAN": 1.2, "PBEsol": 1.11}, "parts_of_PBEsol's_shift_eV": {"initial_state": 0.45, "final_state": 0.66}, "change_eV": {"HSE06": -0.83, "r²SCAN": -0.87, "PBEsol": -0.79}, "parts_of_PBEsol's_change_eV": {"initial_state": -0.3, "final_state": -0.49}, "size_check_eV": 0.01}, {"atom": "Si185", "which": "1.6 Å from the defect's centre", "place": "0.7 Å into the amorphous SiO₂ from interface 1", "bonds_angstrom": {"O242": 1.645, "O230": 1.664, "C158": 1.89, "Si189": 2.333}, "iao_charge": 1.13, "Si 2p shift, eV": {"HSE06": 0.83, "r²SCAN": 0.83, "PBEsol": 0.76}, "parts_of_PBEsol's_shift_eV": {"initial_state": 0.33, "final_state": 0.43}, "change_eV": {"HSE06": -0.76, "r²SCAN": -0.82, "PBEsol": -0.73}, "parts_of_PBEsol's_change_eV": {"initial_state": -0.3, "final_state": -0.43}, "size_check_eV": 0.01}, {"atom": "O220", "which": "4.7 Å from the defect's centre", "place": "4.9 Å into the amorphous SiO₂ from interface 1", "bonds_angstrom": {"Si184": 1.585, "Si172": 1.592}, "bond_angles_degrees": [161], "iao_charge": -0.93, "O 1s shift, eV": {"HSE06": -0.04, "r²SCAN": -0.04, "PBEsol": -0.03}, "parts_of_PBEsol's_shift_eV": {"initial_state": -0.09, "final_state": 0.06}, "change_eV": {"HSE06": 0.02, "r²SCAN": 0.02, "PBEsol": 0.02}, "parts_of_PBEsol's_change_eV": {"initial_state": 0.01, "final_state": 0.01}, "size_check_eV": 0.0}], "near_atoms_angstrom": {"Si189": [0.13, -1.34, -0.36], "Si185": [0.4, 0.79, -1.29], "O210": [0.13, -1.74, 1.17], "O242": [2.03, 0.62, -1.37], "O197": [-1.13, -1.99, -1.21], "O205": [1.41, -1.99, -1.24], "O230": [0.06, 2.42, -1.35], "C158": [-0.58, 0.16, -2.78], "Si157": [-0.64, -1.71, -2.77], "Si184": [-0.26, -2.15, 2.67], "O215": [-3.17, 0.55, -1.36], "Si151": [-2.32, 0.85, -2.73], "C148": [1.11, -2.41, -2.61], "O212": [0.56, -1.22, 3.7], "O203": [-1.82, -1.95, 2.97], "O236": [-2.7, 3.05, 0.21], "Si145": [3.05, 0.88, -2.61], "O220": [0.15, -3.67, 2.88]}, "PBEsol's initial-state changes of the near atoms' lines, with no hole, eV": {"Si189 2p": -0.3, "Si185 2p": -0.3, "O210 1s": 0.04, "O242 1s": -0.04, "O197 1s": -0.05, "O205 1s": -0.06, "O230 1s": -0.08, "C158 1s": -0.16, "Si157 2p": -0.05, "Si184 2p": 0.03, "O215 1s": 0.0, "Si151 2p": -0.03, "C148 1s": -0.02, "O212 1s": -0.03, "O203 1s": 0.01, "O236 1s": 0.0, "Si145 2p": -0.04}}, {"charge": "−2", "net_spin_moment_mu_B": 0, "place": "2.0 Å into the amorphous SiO₂ from interface 1", "new_bonds_angstrom": {"Si184–O205": 1.79, "Si185–Si189": 2.37}, "broken_bonds_angstrom": {"C148–O205": 3.83}, "atoms_with_a_hole": [{"atom": "Si189", "which": "1.1 Å from the defect's centre", "place": "2.1 Å into the amorphous SiO₂ from interface 1", "bonds_angstrom": {"O205": 1.612, "O210": 1.619, "O197": 1.667, "Si185": 2.369}, "iao_charge": 1.39, "Si 2p shift, eV": {"HSE06": -0.87, "r²SCAN": -0.83, "PBEsol": -0.84}, "parts_of_PBEsol's_shift_eV": {"initial_state": -1.68, "final_state": 0.84}, "change_eV": {"HSE06": -2.88, "r²SCAN": -2.9, "PBEsol": -2.73}, "parts_of_PBEsol's_change_eV": {"initial_state": -2.43, "final_state": -0.3}, "size_check_eV": 0.0}, {"atom": "Si185", "which": "1.5 Å from the defect's centre", "place": "0.7 Å into the amorphous SiO₂ from interface 1", "bonds_angstrom": {"O242": 1.652, "O230": 1.676, "C158": 1.879, "Si189": 2.369}, "iao_charge": 1.12, "Si 2p shift, eV": {"HSE06": -0.25, "r²SCAN": -0.24, "PBEsol": -0.25}, "parts_of_PBEsol's_shift_eV": {"initial_state": -0.74, "final_state": 0.49}, "change_eV": {"HSE06": -1.85, "r²SCAN": -1.89, "PBEsol": -1.75}, "parts_of_PBEsol's_change_eV": {"initial_state": -1.37, "final_state": -0.38}, "size_check_eV": 0.03}, {"atom": "O220", "which": "4.4 Å from the defect's centre", "place": "4.6 Å into the amorphous SiO₂ from interface 1", "bonds_angstrom": {"Si172": 1.559, "Si184": 1.653}, "bond_angles_degrees": [172], "iao_charge": -0.93, "O 1s shift, eV": {"HSE06": -2.2, "r²SCAN": -2.18, "PBEsol": -2.08}, "parts_of_PBEsol's_shift_eV": {"initial_state": -2.01, "final_state": -0.07}, "change_eV": {"HSE06": -2.13, "r²SCAN": -2.11, "PBEsol": -2.04}, "parts_of_PBEsol's_change_eV": {"initial_state": -1.91, "final_state": -0.13}, "size_check_eV": -0.17}], "near_atoms_angstrom": {"Si189": [-0.32, -1.04, 0.09], "Si185": [0.4, 0.76, -1.27], "O210": [-1.3, -0.87, 1.36], "O205": [0.74, -1.88, 0.97], "O197": [-1.04, -1.93, -1.13], "O242": [2.03, 0.49, -1.38], "O230": [0.14, 2.41, -1.37], "C158": [-0.53, 0.15, -2.78], "Si184": [-0.37, -1.93, 2.37], "Si157": [-0.44, -1.73, -2.66], "O215": [-3.13, 0.51, -1.39], "Si151": [-2.27, 0.82, -2.74], "O212": [0.56, -1.12, 3.49], "C148": [1.19, -2.46, -2.79], "O236": [-2.69, 2.98, 0.18], "Si145": [3.05, 0.81, -2.61], "O191": [2.73, 3.13, 0.14], "O220": [-0.04, -3.54, 2.59]}, "PBEsol's initial-state changes of the near atoms' lines, with no hole, eV": {"Si189 2p": -2.43, "Si185 2p": -1.37, "O210 1s": -2.66, "O205 1s": -3.26, "O197 1s": -1.38, "O242 1s": -0.81, "O230 1s": -1.0, "C158 1s": -1.27, "Si184 2p": -1.67, "Si157 2p": -1.29, "O215 1s": -0.77, "Si151 2p": -0.84, "O212 1s": -1.85, "C148 1s": -3.7, "O236 1s": -0.78, "Si145 2p": -0.72, "O191 1s": -0.78}}], "agreement_of_the_functionals_on_the_changes": {"margin": 0.1, "all methods": {"on_each_atom's_sign": {"agree": 6, "disagree": 0, "too_close_to_tell": 1}, "on_each_pair's_order": {"agree": 20, "disagree": 0, "too_close_to_tell": 1}}, "r²SCAN against HSE06": {"on_each_atom's_sign": {"agree": 6, "disagree": 0, "too_close_to_tell": 1}, "on_each_pair's_order": {"agree": 20, "disagree": 0, "too_close_to_tell": 1}, "mean_difference": -0.0329, "mean_absolute_difference_as_percent_of_the_mean_size": 2.3, "mean_absolute_difference_in_changes_between_atoms_as_percent_of_their_mean_size": 2.0}, "PBEsol against HSE06": {"on_each_atom's_sign": {"agree": 6, "disagree": 0, "too_close_to_tell": 1}, "on_each_pair's_order": {"agree": 20, "disagree": 0, "too_close_to_tell": 1}, "mean_difference": 0.0229, "mean_absolute_difference_as_percent_of_the_mean_size": 5.7, "mean_absolute_difference_in_changes_between_atoms_as_percent_of_their_mean_size": 6.3}}, "median minutes for one hole on 32 CPUs, with each functional starting from the last one's orbitals": {"PBEsol": 2.2, "r²SCAN": 3.1, "HSE06": 13.1}, "run_times": ["single points of the ground state in VASP, in PBEsol, then r²SCAN, then HSE06, 4 runs (246 to 247 atoms): 1,082 to 1,979 s each on 32 vCPUs (AMD EPYC).", "single points with a core hole in VASP, in PBEsol, then r²SCAN, then HSE06, 19 runs (246 to 247 atoms): 842 to 5,027 s each on 32 vCPUs (AMD EPYC, Intel Xeon).", "single points with a core hole in VASP, in PBEsol, then r²SCAN (246 atoms): 741 s on 32 vCPUs (Intel Xeon).", "single points with a core hole and no empty bands in VASP, from PBEsol's ground state, in PBEsol (246 atoms): 205 s on 32 vCPUs (AMD EPYC)."]}